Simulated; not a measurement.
{"formula": "Nb2Ni2Sn", "space_group": "P4_2/mnm", "property": "electric field gradients and quadrupole couplings", "method": {"name": "r²SCAN", "program": "our DFT code", "known_error": "In our tests on 74 crystals, none a known magnet or with a U, 83 quadrupole couplings lay typically 10% from the measured ones, but small ones can be far off, and in four salts with nearly degenerate d orbitals Fe's Mössbauer splittings were mostly 1.6 to 3 times too large."}, "notes": ["The gradients are for atoms at rest. Vzz is the tensor's principal value of largest size. A coupling is the size of eQVzz/h, for the isotope's tabulated quadrupole moment Q (Stone, IAEA, INDC(NDS)-0833, 2021). A site's number counts its element's sites in the structure's order.", "Spin–orbit coupling is left out, which can move the gradients at and beside Sn. In our tests it moved some heavy elements' by next to nothing, and Bi's in Bi₂Se₃ by over half.", "The gradient at Ni is less sure than the known error says. In our repeats of gradients over 0.3 × 10²¹ V/m² that passed our other checks, our DFT code's and VASP's sizes differed by over a quarter at 17 of 48 sites of Ni and 12 of 44 of Ir, against 4% of all others.", "The gradients are those of the magnetic state, whose order, uneven filling of the orbitals or slight distortion can give a site a gradient or an asymmetry that the structure's symmetry forbids. Where it makes a site's atoms differ, the largest is given. An NQR line leaves out the hyperfine field of that order, which would split it."], "caution": "Some of these results are doubtful; see the notes after them.", "values": {"sites": {"Nb1": {"Vzz_1e21_V_per_m2": 7.22, "asymmetry": 0.13, "Vzz_axis": "at right angles to c", "isotope": "93Nb", "quadrupole_coupling_size_MHz": 55.9, "highest_NQR_line_MHz": 9.3}, "Nb2": {"Vzz_1e21_V_per_m2": 11.0, "asymmetry": 0.68, "Vzz_axis": "at right angles to c", "isotope": "93Nb", "quadrupole_coupling_size_MHz": 85.2, "highest_NQR_line_MHz": 13.6}, "Ni": {"Vzz_1e21_V_per_m2": -2.52, "asymmetry": 0.93, "isotope": "61Ni", "quadrupole_coupling_size_MHz": 9.87, "highest_NQR_line_MHz": 5.6}, "Sn": {"Vzz_1e21_V_per_m2": 11.7, "asymmetry": 0.0}}}, "structure": {"cell": {"a": 6.842, "c": 6.54}, "sites": [["Nb", "4f", 0.1413, 0.1413, 0], ["Nb", "4g", 0.3032, 0.6968, 0], ["Ni", "8j", 0.3739, 0.3739, 0.1937], ["Sn", "4d", 0, 0.5, 0.25]], "relaxed_in": "r²SCAN", "starting_structure": "a guess, made by putting other elements into another crystal's structure, and relaxing or resizing it with learned potentials"}, "ground_state": {"method": "r²SCAN", "program": "our DFT code", "energy_above_hull_meV_per_atom": 17, "magnetic_order": "ferromagnetic", "kind_of_order_is_decided_in_this_method": false}, "notes_on_the_results": {"notes": ["By Löwdin's projections, Nb1's d orbitals hold 4.45 electrons, and dxy + dx²−y² − (dxz + dyz)/2 − dz² is +0.11, with z along the axis of Vzz; Nb2's d orbitals hold 4.48 electrons, and dxy + dx²−y² − (dxz + dyz)/2 − dz² is +0.10, with z along the axis of Vzz. These counts move charge from anions to cations, so they compare only between sites with like neighbours, and to about 0.03 electron. A positive imbalance makes Vzz more positive, but uneven p orbitals, which aren't counted, often outweigh it.", "At Ni and Sn, a coarser mesh of k-points may change the gradient by up to a quarter, or by 0.04 × 10²¹ V/m² where it is small.", "Where the asymmetry is near 1, Vzz's sign and axis say little.", "The remaining notes are on the crystal's structure and ground state.", "The magnetic order is undecided, since the lowest states are too close to rank with confidence. DFT often gives a metal weak moments that the real one lacks, so this one's may not be real."]}, "run_times": {"this_property": ["Our DFT code, r²SCAN single point with electric field gradients, 2 runs (20 atoms, spin-polarised): 92 s (288 k-points) and 2.9 min (600 k-points) on 16 vCPUs (Intel Xeon).", "Our DFT code, r²SCAN single point (20 atoms, 288 k-points, spin-polarised): 57 s on 16 vCPUs (AMD EPYC).", "Together these used 85 vCPU-minutes."]}}